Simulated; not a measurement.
{"formula": "Tl3PaU2Te6", "space_group": "C2/m", "property": "altermagnetism and spin splitting", "method": {"name": "r²SCAN+rVV10", "program": "dft", "known_error": "Its classing of a given order agreed with a second analysis for all 137 antiferromagnets in our tests, so it is as sure as the calculated order and structure."}, "notes": ["These values belong to the calculated collinear order, which may well not be the real one, and another order would have others.", "The values leave out spin–orbit coupling.", "The remaining notes are on the crystal's structure and ground state.", "Few compounds of Pa have been made, so a missing competing phase is likelier than usual.", "A partly filled 5f shell has several states in r²SCAN, and a calculation can end in one that is up to 0.1 eV per atom above the lowest, with another gap and another ranking of the magnetic orders. In our tests, r²SCAN's volumes for metals with moments on uranium, plutonium or americium ran from 6% too small to 15% too large.", "The moments on protactinium and uranium are the spins alone, without the orbital moment, which opposes the spin and is usually as large or larger. The real moments on protactinium and uranium, and their order, may be quite different, and in many such metals they vanish.", "DFT can miss strong correlation in the 5f bands of protactinium and uranium, so the real states at the Fermi level may be quite different.", "r²SCAN+rVV10 can give a metal moments that are too large, or that the real one lacks, and can choose the wrong order."], "caution": "The crystal's structure or ground state is in some doubt; see the notes after the results.", "structure": {"cell": {"a": 7.581, "b": 13.248, "c": 8.69, "beta": 107.21}, "sites": [["Tl", "2a", 0, 0, 0], ["Tl", "4g", 0, 0.3318, 0], ["Pa", "2d", 0, 0.5, 0.5], ["U", "4h", 0, 0.1655, 0.5], ["Te", "4i", 0.2452, 0, 0.7249], ["Te", "8j", 0.2389, 0.3347, 0.7228]], "relaxed_in": "r²SCAN+rVV10", "starting_structure": "a calculated one from the Alexandria database"}, "values": {"is_altermagnet": false, "largest_spin_moment_within_a_sphere_μB": 2.76}, "ground_state": {"method": "r²SCAN+rVV10", "program": "dft", "energy_above_hull_meV_per_atom": 18, "magnetic_order": "antiferromagnetic", "kind_of_order_is_decided_in_this_method": false}, "notes_on_the_results": {"notes": ["In the calculated order, spins are parallel out to 7.63 Å, and opposed in all of the Pa–U pairs at 8.67 Å and in all of the U–U pairs at 8.69 Å. The real crystal's pattern can be another.", "It isn't an altermagnet, since a translation takes one spin's atoms to the other's, which makes the two spins' bands the same at every k-point. None of the orders that were searched is one.", "The remaining notes are on the crystal's structure and ground state.", "The magnetic order is undecided, since the lowest states are too close to rank with confidence.", "Spin–orbit coupling takes the ground state's density of states at the Fermi level from 0.26 to 0.36 per eV per atom."]}}